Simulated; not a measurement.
{"formula": "BaSrZn5", "space_group": "Pnma", "property": "orbital make-up of the electronic states", "method": {"name": "r²SCAN, with Löwdin's projections of the states", "program": "our DFT code", "known_error": "In our tests on 61 crystals, our DFT code and VASP agreed within 0.05 eV on a centre and 1 point on a share nine times in ten, but another choice of orbitals often changes a share by 10 to 60% of itself, and typically moves a centre by 0.1 eV, or by 0.3 for an early metal's d and 0.7 for a metal's p."}, "notes": ["Our DFT code projects the states on free atoms' orbitals, made orthogonal by Löwdin's method, and our own script averages over energy, so counts and shares are approximate.", "A shell's centre is the mean energy of the middle 80% of its filled states, over all its element's atoms, and its marks are the means around their 10% and 90% points. Its count includes its share of the bonds, so a formally empty shell has one too.", "In our tests against measurement (in arXiv:1505.05245 and arXiv:2007.11150), r²SCAN put the d states of Zn and Cd 1.6 to 3.2 eV too high.", "Energies are from the Fermi level, and states are counted down to −17 eV. A shell may have gaps between its marks, so its centre is a mean and needn't be a level. Weight in a distant band can pull a mark far out, and the centre too.", "Densities of states are of both spins, and are converged to about 5%, except beside narrow peaks and in dips. Those at the Fermi level are averaged over about 0.1 eV, so beside a steep edge they take in its tail.", "The empty d shells of Ba and Sr are projected on for the shares, and not for the counts.", "The d shells of Ba and Sr are wide enough to take in part of the neighbours' states, so their weight at the Fermi level can be too high.", "These states are calculated without spin–orbit coupling, which would split Ba 5p."], "caution": "Some of these results are doubtful; see the notes after them.", "values": {"filled_shells": {"Ba 5p": {"electrons_per_atom": 6.0, "centre_eV": -13.93, "lower_mark_eV": -14.0, "upper_mark_eV": -13.9}, "Zn 3d": {"electrons_per_atom": 10.0, "centre_eV": -7.32, "lower_mark_eV": -7.8, "upper_mark_eV": -6.9}}, "states_at_the_fermi_level_per_eV_per_atom": 0.41, "mean_states_per_eV_per_atom_in_ranges_from_the_fermi_level": {"−1.5 to 0 eV": 0.46, "−0.3 to 0 eV": 0.51, "0 to 0.3 eV": 0.42, "0 to 1.5 eV": 0.42}, "shares_at_the_fermi_level_percent": {"Sr 4d": 25, "Ba 5d": 25, "Zn 3d": 1, "the rest": 49}, "states_at_the_fermi_level_per_eV_per_atom_of_its_element": {"Ba 5d": 0.71, "Sr 4d": 0.71, "Zn 3d": 0.006}}, "structure": {"cell": {"a": 10.145, "b": 6.056, "c": 10.537}, "sites": [["Ba", "4c", 0.2357, 0.25, 0.0769], ["Sr", "4c", 0.1184, 0.25, 0.4059], ["Zn", "4c", 0.237, 0.25, 0.7435], ["Zn", "4c", 0.4173, 0.25, 0.5604], ["Zn", "4c", 0.4788, 0.25, 0.8111], ["Zn", "8d", 0.0779, 0.5435, 0.8403]], "relaxed_in": "r²SCAN", "starting_structure": "a calculated one from the Alexandria database"}, "ground_state": {"method": "r²SCAN", "program": "our DFT code", "energy_above_hull_meV_per_atom": 13, "magnetic_order": "none"}, "notes_on_the_results": {"notes": ["Within 1.5 eV of the Fermi level the density of states, per eV and atom and averaged over about 0.1 eV, is highest (0.67) at −0.35 eV. It stays above half of that from −1.18 to +0.97 eV. Within 1.5 eV of the Fermi level it is lowest (0.23) at −1.40 eV.", "The rest of the states lies in shells that aren't named, such as most elements' outer s, or in no orbital, as between the atoms. At the Fermi level it is so large that the named shells are a poor description. Most metals' empty p shells aren't projected on, so their neighbours' counts and shares take in part of that weight."]}, "run_times": {"this_property": ["Our DFT code, r²SCAN single point with density of states, 2 runs (28 atoms, 96 k-points, 539-point k-mesh for the density of states): 98 s to 4.3 min each on 16 vCPUs.", "Of these, the runs added for the analysis of the shells (methods run: r²SCAN) used 26 vCPU-minutes.", "Of these, the runs added for the analysis of the Fermi level (methods run: r²SCAN) used 69 vCPU-minutes.", "A calculation may also rest on runs that weren't added for it."]}}